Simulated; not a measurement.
{"formula": "Al4SbAs3", "space_group": "P-43m", "property": "point defect", "of": {"defect": "C on As's site"}, "method": {"name": "HSE06 supercell at one k-point, with the atoms held where r²SCAN+rVV10 left them after a search in PBEsol, and corrected for its size", "program": "VASP 6.6.1, with our DFT code for the band gap and the permittivities, and pydefect 0.10.1 for the correction", "known_error": "Only two deep acceptors' levels were checked, which were 0.06 and 0.13 eV deeper than measured."}, "notes": ["Charges from +1 to −1 were calculated, in a supercell of 48 atoms whose images lie 10.0 Å apart. There, at one mean-value k-point, away from Γ, VASP relaxed eight defect structures with PBEsol, and then, with r²SCAN+rVV10, the best at each charge that the defect held. A relaxation stops, often at its first step in the second functional, once it is predicted to gain under 4 meV more in the first or 8 meV in the second, and that gain is counted. One that runs out of steps may have up to 50 meV left. The size correction (after Kumagai and Oba) uses a static permittivity of 10.7.", "Only the nearest neighbours are listed, so longer bonds may be left out.", "A shallow level's depth isn't the hybrid's own, since the model takes its mass and permittivity from the study in r²SCAN.", "The remaining notes are on the crystal's structure and ground state.", "Without spin–orbit coupling, a narrow gap in r²SCAN+rVV10 of a compound of Sb, Te, Hg or Tl can be too wide as well as too narrow.", "With spin–orbit coupling a gap in r²SCAN+rVV10 is usually too narrow, so it needn't be nearer the real one than the gap without."], "structure": {"cell": {"a": 5.79}, "sites": [["Al", "4e", 0.2591, 0.2591, 0.2591], ["Sb", "1a", 0, 0, 0], ["As", "3c", 0, 0.5, 0.5]], "relaxed_in": "r²SCAN+rVV10", "starting_structure": "an ordered model of a disordered alloy, made by putting other elements into a structure from the Materials Project or the Crystallography Open Database and relaxing it with the learned potential PET-OMat"}, "values": {"host_band_gap_eV": 1.36, "stable_charges": [0, -1], "transition_levels": [{"charges": "0/-1", "above_valence_band_eV": 0.08, "below_conduction_band_eV": 1.28, "kind": "shallow acceptor"}]}, "ground_state": {"method": "r²SCAN+rVV10", "program": "our DFT code", "energy_above_hull_meV_per_atom": 30, "magnetic_order": "none"}, "repeats": [{"of": "the study of a defect in HSE06", "report": ["Our DFT code repeated one HSE06 run for each charge that counts, on the structure that was picked from VASP's runs, with its own PAW files. Counting from the valence-band top, it has (0/−1) shallow, about 0.077 eV from the valence-band top by a hydrogen-like model (shallow, about 0.077 eV from the valence-band top by a hydrogen-like model). VASP's values are in brackets. Any hydrogen-like estimate comes from our DFT code's own mass. The gap, the step from the supercell's k-point to the true valence-band top and the permittivity weren't repeated. Our DFT code's orbitals weren't examined, so VASP's runs decide which states count. A shallow level is a hydrogen-like estimate, and the search for a deeper state wasn't repeated.", "VASP finds no donor level, and the states that our DFT code repeated give none."], "run_times": {"this_calculation": ["Our DFT code, HSE06 single point, 3 runs (48 atoms, 1 k-point): from 33 s (charged cell) to 1.8 min (spin-polarised) on 16 vCPUs (AMD EPYC), summing to 3.0 min.", "pydefect, finite-size charge corrections: 2 s on 4 vCPUs (Intel Xeon).", "Our DFT code, r²SCAN+rVV10 single point with band energies (8 atoms, 5×5×5 k-mesh, bands at 26 k-points): 10 s on 4 vCPUs (AMD EPYC).", "Together these used 49 vCPU-minutes."]}}], "notes_on_the_results": {"notes": ["VASP then ran HSE06 on two of the defect's structures and on the perfect cell, with the atoms held. Those are the states that were stable in r²SCAN or might become so, and the hybrid hasn't tested any other charge. The valence-band top is the perfect cell's highest level, moved by r²SCAN's step from its k-point to the true top, and the gap of 1.4 eV is HSE06's by our DFT code. These values leave out spin–orbit coupling, which narrows the ground state's gap by 0.14 eV.", "As the Fermi level rises through the gap, the defect's charge goes from 0 to −1. (0/−1) is shallow: no deeper state of its hole was found, and a hydrogen-like model with a calculated band mass of 0.64 free-electron masses binds it by roughly 0.077 eV. No positive state was found to be stable in the gap.", "Counting from the valence-band top, the study from r²SCAN+rVV10's energies, in the same gap, has (0/−1) shallow, about 0.077 eV from the valence-band top by a hydrogen-like model.", "At a charge of −1, it has 4 Al at 2.02 Å, where As had 4 Al at 2.48 Å."]}, "run_times": {"this_property": ["Our DFT code, r²SCAN single point, 2 runs (8 atoms): 7 s (54 k-points) and 8 s (256 k-points) on 4 vCPUs (AMD EPYC).", "Our DFT code, r²SCAN single point with band energies, 3 runs (8 atoms): from 5 s (54 k-points, bands at 2 k-points) to 8 s (54 k-points, bands at 19 k-points) on 4 vCPUs (AMD EPYC), summing to 19 s.", "Our DFT code, HSE06 single point with band energies (8 atoms, 5×5×5 k-mesh, bands at 1 k-point): 29 s on 16 vCPUs (AMD EPYC).", "Our DFT code, r²SCAN DFPT Γ-point phonons, permittivity and Born charges with their ground state (8 atoms, 108 k-points, 500-point k-mesh for the density and further k-points of its own for the field's response): 20 s on 16 vCPUs (AMD EPYC).", "pydefect, finite-size charge corrections, 8 runs: 2 to 3 s each on 4 vCPUs (Intel Xeon), summing to 17 s.", "Its runs, timed or not, include those on the perfect crystal, and the semilocal search for the defect's structures."]}}